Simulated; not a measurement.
{"formula": "SrGa2S4", "space_group": "Fddd", "property": "relaxed structure and ground state", "method": {"name": "LAK", "program": "VASP 6.6.1", "in_general": "The crystal is relaxed with density functional theory in VASP, a plane-wave PAW code, using LAK, a meta-GGA functional, with spin. DFT starts from a learned potential's guess (PET-MAD or PET-OMat) where that lies near the starting structure, and from the starting structure too where the guess goes far. A few collinear magnetic orders are tried wherever a moment survives, and the relaxation keeps the starting symmetry unless such an order lowers it. All this is at 0 K, for perfectly ordered crystals, without zero-point energy, spin–orbit coupling, a Hubbard U or long-range dispersion forces. VASP gives the energies, forces and stresses, and our own optimiser moves the atoms and the cell, with the stress corrected for the finite cutoff."}, "values": {"volume_Å3_per_atom": 24.34, "density_g_per_cm3": 3.46, "formation_energy_eV_per_atom": -1.421, "band_gap_eV": 3.43, "least_direct_gap_eV": 3.45, "magnetic_order": "none"}, "structure": {"origin_choice": 2, "cell": {"a": 12.375, "b": 20.821, "c": 21.163}, "sites": [["Sr", "8a", 0.125, 0.125, 0.125], ["Sr", "8b", 0.125, 0.125, 0.625], ["Sr", "16g", 0.125, 0.125, 0.3734], ["Ga", "32h", 0.0858, 0.3036, 0.25], ["Ga", "32h", 0.1233, 0.2631, 0.7503], ["S", "32h", 0.0008, 0, 0.9185], ["S", "32h", 0.0009, 0.2503, 0.6688], ["S", "32h", 0.0076, 0.3456, 0.4991], ["S", "32h", 0.0148, 0.0761, 0.7509]], "relaxed_in": "LAK", "starting_structure": "a calculated one from the Materials Project", "before_relaxation": {"space_group": "Fddd", "origin_choice": 2, "cell": {"a": 12.242, "b": 20.575, "c": 20.993}, "sites": [["Sr", "8a", 0.125, 0.125, 0.125], ["Sr", "8b", 0.125, 0.125, 0.625], ["Sr", "16g", 0.125, 0.125, 0.3733], ["Ga", "32h", 0.0857, 0.3034, 0.2499], ["Ga", "32h", 0.1235, 0.2628, 0.7504], ["S", "32h", 0.001, 0, 0.9179], ["S", "32h", 0.0011, 0.2503, 0.6683], ["S", "32h", 0.0061, 0.3452, 0.499], ["S", "32h", 0.0149, 0.0772, 0.751]]}}, "notes_on_the_results": {"notes": ["Relaxed SrGa₂S₄: space group Fddd, 56 atoms in the primitive cell, 24.34 Å³ per atom, 3.46 g/cm³", "Neighbours: Sr1, Sr2 and Sr3 have 8 S at 3.15 to 3.18 Å. Ga1 and Ga2 have 4 S at 2.26 to 2.32 Å [GaS₄, with angles of 96 to 123°]. S1 and S2 have 2 Ga at 2.31 to 2.32 Å (84° apart) and 2 Sr at 3.15 to 3.18 Å. S3 and S4 have 2 Ga at 2.26 to 2.32 Å (115° apart) and 2 Sr at 3.16 Å. The shortest Ga–Ga distance is 3.08 Å and Sr–Ga 3.91 Å.", "Formation energy: −1.421 eV per atom, from fcc Sr (space group Fm-3m), α-Ga (space group Cmce) and orthorhombic S₈ (space group Fddd).", "Magnetism: no moments survive from a start with parallel spins.", "Band gap (LAK): 3.43 eV, indirect, from a point near k = (0, 0.67, 0) to Γ. At their nearest, the two edges' k-points lie 0.20 Å⁻¹ apart. The least direct gap is 3.45 eV, at a point near k = (0, 0.33, 0). Here k is in the reciprocal axes of the conventional cell."]}, "run_times": {"this_calculation": ["The learned potential PET-MAD, first guess at the structure, which DFT may not use (56 atoms): 9 s on 4 vCPUs (AMD EPYC).", "VASP, LAK single point, 2 runs (56 atoms): 20 min (4 k-points, spin-polarised, light settings) and 40 min (16 k-points) on 16 vCPUs (Intel Xeon).", "The learned potential PET-OMat, finite-difference Hessian to precondition DFT's relaxation (56 atoms): 11 s on 4 vCPUs (AMD EPYC).", "VASP, LAK relaxation (56 atoms, 4 k-points, 8 steps): 1.8 h on 16 vCPUs (Intel Xeon).", "VASP, LAK single point with band energies (56 atoms, 2×2×2 k-mesh, bands at 66 k-points): 3.7 h on 16 vCPUs (Intel Xeon).", "Together these used 104 vCPU-hours."]}}